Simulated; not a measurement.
{"formula": "Cs3LaCe2Te6", "space_group": "C2/m", "property": "refractive index and optical absorption", "method": {"name": "r²SCAN+rVV10 by independent particles, moved to HSE06's gap, without excitons, local fields, phonons or spin–orbit coupling", "program": "dft", "known_error": "We have no test on magnets, and in our tests on 54 other crystals with direct gaps over 1.2 eV, it missed the refractive index measured below the gap by 3% on average."}, "notes": ["Spin–orbit coupling, which is left out, splits a partly filled f shell, and may change the gap and this spectrum markedly.", "The onsets share the error of HSE06's gap. We have no test on such magnets, and in our tests on 44 magnetic insulators of 3d metals HSE06 missed the measured gap by 0.7 eV on average.", "Coordinates of k are in the reciprocal axes of the conventional cell.", "The remaining notes are on the crystal's structure and ground state.", "r²SCAN leaves the 4f electron of trivalent Ce at the Fermi level, which can make an insulator a metal. A partly filled 4f shell has several states in r²SCAN, and a calculation can end in one that is up to 0.1 eV per atom above the lowest.", "r²SCAN+rVV10 can choose the wrong magnetic order, or give one to a crystal that really has none."], "caution": "The crystal's structure or ground state is in some doubt; see the notes after the results.", "values": {"refractive_index_at_long_wavelengths": 2.23, "electronic_permittivity": 4.97, "refractive_index_at_589_nm": 2.35, "refractive_index_at_589_nm_by_polarisation": {"perpendicular to the ab plane": 2.27, "along a": 2.39, "along b": 2.39}, "birefringence_at_long_wavelengths": 0.091, "birefringence_at_589_nm": 0.123, "abbe_number": null, "onset_of_direct_absorption_at_1_per_μm_eV": 3.56, "onset_above_band_gap_eV": 1.33, "onset_of_direct_absorption_at_10_per_μm_eV": 3.9, "direct_absorption_at_589_nm_per_μm": 0, "efficiency_of_an_ideal_solar_cell_0.5_μm_thick_by_direct_absorption_percent": 3.1}, "structure": {"cell": {"a": 8.144, "b": 14.105, "c": 9.256, "beta": 107.05}, "sites": [["Cs", "2a", 0, 0, 0], ["Cs", "4g", 0, 0.3341, 0], ["La", "2d", 0, 0.5, 0.5], ["Ce", "4h", 0, 0.1667, 0.5], ["Te", "4i", 0.2301, 0, 0.6972], ["Te", "8j", 0.2337, 0.3322, 0.6975]], "relaxed_in": "r²SCAN+rVV10", "starting_structure": "a calculated one from the Alexandria database"}, "ground_state": {"method": "r²SCAN+rVV10", "program": "dft", "energy_above_hull_meV_per_atom": 0, "magnetic_order": "antiferromagnetic"}, "notes_on_the_results": {"notes": ["Every transition is moved up by 1.53 eV, which makes the least direct gap 2.59 eV, as in HSE06. The band gap in HSE06 is 2.22 eV, and without phonons nothing is absorbed between the two.", "The transition across r²SCAN+rVV10's least direct gap, at the zone-boundary point k = (0, 1, 0.5), is forbidden or nearly so: its Kane energy 2|p|²/m is under 0.01 eV. The first transition at that point whose mean Kane energy is 1 eV or more lies 1.87 eV higher.", "Direct absorption that is under 1 per μm, but can still matter in a thick piece, begins at the least direct gap of 2.59 eV.", "Some polarisation reaches 1 per μm at 3.53 eV, and at 3.65 eV all of them do, a spread of 0.12 eV. The first polarisation lies along a and the last perpendicular to the ab plane, 90° apart.", "Up to 10 eV, the mean ε₂, smoothed by 0.1 eV, has peaks of 7.8 at 4.5 eV and 8.0 at 7.1 eV.", "The mean index rises by 0.1100 from 656 to 486 nm, for an Abbe number of 12.3, which doesn't count, since the crystal absorbs at or near those wavelengths.", "Sunlight (AM1.5G) offers 10.2 mA/cm² above the band gap of 2.22 eV, of which a film 500 nm thick on a mirror, with no reflection at its front, absorbs 1.8 by direct transitions. With only the radiative loss of a perfect absorber with that gap, a film's efficiency would be 3.1%. With so indirect a gap a real film also absorbs with a phonon's help, as silicon does, and could be far more efficient. That is as uncertain as the absorption near the edge.", "The shift exceeds the gap that it corrects, so the strength of the absorption near the edge is uncertain. Where that absorption is strong, the index is uncertain too, even at long wavelengths. In a magnet one shift for all transitions is crude, and those within an ion's own shell, which colour many such crystals, are missing. If p, d or f levels of Te form a band edge, spin–orbit coupling mixes them, which can brighten a weak or forbidden transition, though not one that parity forbids, and can shrink the spread between polarisations. r²SCAN+rVV10 misplaces the f levels of La and Ce, so the transitions from or to them are unreliable.", "The remaining notes are on the crystal's structure and ground state.", "Beside the open 4f shell of trivalent Ce, the gap in r²SCAN+rVV10 usually opens at the 4f levels, and one of this size was typically a third of HSE06's in our tests."]}, "run_times": {"this_property": ["HSE06 single point with band energies (12 atoms, 18 k-points, bands at 7 k-points, spin-polarised): 14 min on 16 vCPUs (Intel Xeon).", "r²SCAN+rVV10 single point with independent-particle optics, 2 runs (12 atoms, 96 k-points, spin-polarised): 2.8 min (1 k-point for the optics, 58 empty bands) and 29 min (120 empty bands, k·p interpolation between the k-points) on 16 vCPUs (Intel Xeon).", "Together these used 12 vCPU-hours."]}}